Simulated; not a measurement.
{"formula": "Ni2V2O7", "space_group": "P2_1/c", "property": "altermagnetism and spin splitting", "method": {"name": "r²SCAN+U (U = 2.4 eV on Ni and 1 eV on V)", "program": "dft", "known_error": "Its classing of a given order agreed with a second analysis for all 137 antiferromagnets in our tests, so it is as sure as the calculated order and structure."}, "notes": ["These values belong to the calculated collinear order, which may well not be the real one, and another order would have others.", "The remaining notes are on the crystal's structure and ground state.", "In our tests on oxides of divalent Mn or Ni, the gap in r²SCAN with a U was mostly too narrow, by up to 1.8 eV.", "r²SCAN+U can choose the wrong magnetic order, or give one to a crystal that really has none."], "caution": "The crystal's structure or ground state is in some doubt; see the notes after the results.", "values": {"is_altermagnet": false, "largest_spin_moment_within_a_sphere_μB": 1.69, "best_other_order_less_best_altermagnet_meV_per_magnetic_atom": -0.8}, "structure": {"cell": {"a": 6.533, "b": 8.295, "c": 9.36, "beta": 99.97}, "sites": [["Ni", "4e", 0.1464, 0.1215, 0.4633], ["Ni", "4e", 0.3035, 0.1127, 0.1792], ["V", "4e", 0.1942, 0.0191, 0.8128], ["V", "4e", 0.3621, 0.7404, 0.0314], ["O", "4e", 0.0282, 0.0836, 0.2477], ["O", "4e", 0.1466, 0.6206, 0.9932], ["O", "4e", 0.1692, 0.1308, 0.9599], ["O", "4e", 0.2558, 0.1416, 0.6813], ["O", "4e", 0.3207, 0.6257, 0.6519], ["O", "4e", 0.3962, 0.6305, 0.3762], ["O", "4e", 0.4272, 0.1261, 0.3949]], "relaxed_in": "r²SCAN+U (U = 2.4 eV on Ni and 1 eV on V)", "starting_structure": "a measured one from the Crystallography Open Database"}, "ground_state": {"method": "r²SCAN+U", "program": "dft", "energy_above_hull_meV_per_atom": 0, "magnetic_order": "antiferromagnetic", "kind_of_order_is_decided_in_this_method": false}, "notes_on_the_results": {"notes": ["In the calculated order, spins are opposed in all of the Ni1–Ni1 pairs at 2.94 Å and in all of the Ni1–Ni2 pairs at 3.01 Å. An element's sites are numbered as they come in the structure. The real crystal's pattern can be another.", "It isn't an altermagnet, since an inversion takes one spin's atoms to the other's, which makes the two spins' bands the same at every k-point. Of the orders that were searched, the best altermagnet lies 0.8 meV per Ni higher. That compares the best order of each sort on the structure and k-points of the search's rougher runs, and so leaves out what each gains by relaxing.", "The remaining notes are on the crystal's structure and ground state.", "The magnetic order is undecided, since the lowest states are too close to rank with confidence."]}}